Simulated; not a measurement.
{"formula": "BaEu2PdO5", "space_group": "P4/mbm", "property": "phonon spectrum", "method": {"name": "harmonic phonons by finite displacements in r²SCAN", "program": "The DFT code for the forces and phonopy 4.13 for the interpolation, with our own scripts for the force constants and sums", "known_error": "Our tests against measurement had no spectrum whose electrons changed their state."}, "notes": ["The remaining notes are on the crystal's structure and ground state.", "r²SCAN puts Eu's filled 4f levels too high, which narrows the gap of a compound of divalent Eu or closes it, and its volume can be 5% too small. It also binds trivalent Eu too weakly, by about 0.6 eV for each Eu atom beyond its usual error, in our test against measurement.", "Beside the open 4f shell of trivalent Ce, Eu or Yb, the gap in r²SCAN usually opens at the 4f levels, and was 4 to 8 times too narrow in our tests on five oxides.", "r²SCAN can choose the wrong magnetic order, or give one to a crystal that really has none."], "caution": "Some of these results are doubtful; see the notes after them.", "structure": {"cell": {"a": 6.651, "c": 5.909}, "sites": [["Ba", "2a", 0, 0, 0], ["Eu", "4h", 0.1752, 0.6752, 0.5], ["Pd", "2d", 0, 0.5, 0], ["O", "2b", 0, 0, 0.5], ["O", "8k", 0.358, 0.858, 0.25]], "relaxed_in": "r²SCAN", "starting_structure": "a measured one from the Crystallography Open Database"}, "values": {"has_imaginary_modes": null, "highest_frequency_cm-1": null, "mean_frequency_cm-1": null, "zero_point_energy_meV_per_atom": null, "vibrational_entropy_J_per_K_mol_atoms": null, "isochoric_heat_capacity_J_per_K_mol_atoms": null}, "ground_state": {"method": "r²SCAN", "program": "dft", "energy_above_hull_meV_per_atom": 0, "magnetic_order": "ferromagnetic", "kind_of_order_is_decided_in_this_method": false}, "notes_on_the_results": {"notes": ["Those differ slightly, which adds to the error of any difference between the runs, and can by itself fail a check.", "The spectrum isn't settled, since shifts of the atoms by about 0.003 Å changed the energy or the moments by more than harmonic forces allow.", "So the following numbers, which the forces give all the same, don't count as values. They may be far off, and show neither that the crystal is stable nor that it would distort. They were found by frozen waves at 8 distinct wavevectors, interpolated by phonopy from a superlattice that is at least 11 Å across. Its magnetic state has less symmetry than its space group, as has any distortion that comes with it, which can split modes, and where it makes two kinds of one named point, the softer is listed. The lowest mode is 788i cm⁻¹ at Z.", "At Γ the optical modes are at 771i, 514i, 401i, 111i, 78, 80, 87, 89, 92, 92, 96, 110, 124, 126, 129, 130, 136, 140, 145, 145, 164, 180, 183, 196, 205, 206, 211, 220, 251, 258, 267, 275, 309, 316, 317, 318, 322, 343, 346, 356, 362, 377, 383, 458, 559, 562, 594, 608, 611, 624 and 631 cm⁻¹. No mode elsewhere is higher.", "On the zone's boundary, where a wave doubles the cell, the lowest mode at each point is 788i cm⁻¹ at Z, 725i cm⁻¹ at X, 621i cm⁻¹ at M, 585i cm⁻¹ at A and 508i cm⁻¹ at R.", "With every imaginary mode, which is 9.6% of all, taken as a real one of the same size, the sums over the zone give a mean frequency of 271 cm⁻¹, a zero-point energy of 50.4 meV per atom, and at 298 K an entropy of 26.3 and a heat capacity of 21.0 J/(K·mol of atoms). The lowest gap in the spectrum runs from 396 to 458 cm⁻¹.", "The remaining notes are on the crystal's structure and ground state.", "Its Eu has a moment of about 6 μB, which marks it as trivalent, or nearly so. The real trivalent ion has no moment in its ground state, since its orbital moment, which is left out here, cancels its spin. r²SCAN also puts its one empty majority-spin 4f level at or just above the Fermi level, which closes any real gap or makes it far too narrow.", "The magnetic order is undecided, since an order that lay near or below parallel spins in rougher runs has no final run on this structure.", "A distortion to a lower symmetry shifts atoms by up to 0.03 Å, which is averaged out in the structure that is given."]}, "run_times": {"this_property": ["r²SCAN single point (18 atoms, 192 k-points, spin-polarised): 48 s on 16 vCPUs (AMD EPYC).", "r²SCAN single point, 77 runs (spin-polarised): from 61 s (18 atoms, 192 k-points) to 5.0 min (36 atoms, 96 k-points) on 16 vCPUs, summing to 3.3 h.", "phonopy, phonon spectrum and thermal properties from given force constants (18 atoms): 2 s on 4 vCPUs (AMD EPYC).", "Together these used 53 vCPU-hours."]}}